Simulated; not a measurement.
{"formula": "SrSn4Te5", "space_group": "Immm", "property": "band gap under pressure", "method": {"name": "r²SCAN+rVV10, from cells of slightly less and more volume with the shape and atoms relaxed, at 0 K", "program": "dft", "known_error": "In our tests of r²SCAN on nine mostly stiff crystals without moments, the gap's dE/d ln V was on average 1.0 eV from the measured one and its dE/dP 7 meV per GPa, though a soft crystal's error per GPa can be many times that."}, "notes": ["The remaining notes are on the crystal's structure and ground state.", "The ground state's two gaps alone don't show whether spin–orbit coupling has inverted the bands.", "Without spin–orbit coupling, a narrow gap in r²SCAN+rVV10 of a compound of Sb, Te, Hg or Tl can be too wide as well as too narrow.", "With spin–orbit coupling a gap in r²SCAN+rVV10 is usually too narrow, unless the bands are inverted, so it needn't be nearer the real one than the gap without."], "caution": "Some of these results are doubtful; see the notes after them.", "values": {"gap_slope_with_pressure_meV_per_GPa": -64.1, "gap_slope_with_log_volume_eV": 2.84, "least_direct_gap_slope_with_log_volume_eV": 2.93, "hydrostatic_bulk_modulus_GPa": 44.3}, "structure": {"cell": {"a": 4.526, "b": 6.401, "c": 22.737}, "sites": [["Sr", "2a", 0, 0, 0], ["Sn", "4i", 0, 0, 0.2024], ["Sn", "4i", 0, 0, 0.3989], ["Te", "2d", 0.5, 0, 0.5], ["Te", "4j", 0.5, 0, 0.1054], ["Te", "4j", 0.5, 0, 0.3013]], "relaxed_in": "r²SCAN+rVV10", "starting_structure": "a calculated one from the Alexandria database"}, "ground_state": {"method": "r²SCAN+rVV10", "program": "dft", "energy_above_hull_meV_per_atom": 28, "band_gap_eV": 0.5, "band_gap_with_spin_orbit_eV": 0.32, "magnetic_order": "none"}, "notes_on_the_results": {"notes": ["With 2% less and more volume (steps of 0.02 in ln V), and the shape and atoms relaxed, the pressure changes by +0.92 and −0.85 GPa, which is a bulk modulus of 44.3 GPa. Each 1% of volume changes a by 0.34%, b by 0.34% and c by 0.32%.", "The r²SCAN+rVV10 gap changes by −58 meV when squeezed and by +56 meV when stretched, so dE/d ln V is 2.84 eV and dE/dP is −64.1 meV per GPa.", "The least direct gap changes by −60 meV when squeezed and by +58 meV when stretched, so its dE/d ln V is 2.93 eV and its dE/dP is −66.2 meV per GPa.", "Spin–orbit coupling may invert the bands, and these values, which leave it out, could then be far off."]}, "run_times": {"this_property": ["r²SCAN+rVV10 relaxation in a fixed cell, 6 runs (10 atoms, 120 k-points): from 10 s (1 step) to 16 s (4 steps) on 16 vCPUs (AMD EPYC), summing to 76 s.", "r²SCAN+rVV10 single point with band energies, 3 runs (10 atoms, 80 k-points, bands at 32 k-points): 6 to 9 s each on 16 vCPUs (AMD EPYC), summing to 22 s.", "Together these used 26 vCPU-minutes."]}}